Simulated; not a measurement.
{"formula": "Sr3W5N12", "space_group": "Ia-3d", "property": "spin–orbit splittings at the band edges", "method": {"name": "r²SCAN with spin–orbit coupling", "program": "dft", "known_error": "In our tests on 11 semiconductors with no atom heavier than tellurium, r²SCAN's split-off energies were typically 5% under the measured ones (in Carrier and Wei, arXiv:cond-mat/0403409), while its gaps are usually too narrow, and its spin splittings have had only one test against measurement (Sakano et al., arXiv:1205.3005)."}, "notes": ["The bands, and so the gap, were made self-consistent with spin–orbit coupling, with no atom moved.", "The crystal has an inversion, which with time reversal keeps every level twofold, so no band's spins are split.", "Coordinates of k are in the reciprocal axes of the conventional cell.", "The remaining notes are on the crystal's structure and ground state.", "The gap in r²SCAN is typically 20 to 30% too narrow, by our tests."], "structure": {"cell": {"a": 13.057}, "sites": [["Sr", "24c", 0.125, 0, 0.25], ["W", "16a", 0, 0, 0], ["W", "24d", 0.375, 0, 0.25], ["N", "96h", 0.0372, 0.0412, 0.645]], "relaxed_in": "r²SCAN", "starting_structure": "a calculated one from the Open Quantum Materials Database"}, "values": {"r²SCAN_gap_without_the_coupling_eV": 1.19, "r²SCAN_gap_with_the_coupling_eV": 1.14, "valence_top_at": "near k = (0.5, 0, 0)", "conduction_bottom_at": "Γ", "valence_spin_splitting_meV": 0, "valence_spin_splitting_coefficient_α_eV_Å": 0, "conduction_spin_splitting_meV": 0, "conduction_spin_splitting_coefficient_α_eV_Å": 0}, "ground_state": {"method": "r²SCAN", "program": "dft", "energy_above_hull_meV_per_atom": 6, "magnetic_order": "none"}, "notes_on_the_results": {"notes": ["Without the coupling, neither edge is a threefold level that lies clear of the other bands, so no split-off energy is given."]}, "run_times": {"this_property": ["r²SCAN+SOC single point with band energies (80 atoms, 2×2×2 k-mesh, with a search for the band edges over many further k-points): 1.8 min on 16 vCPUs (Intel Xeon)."]}}